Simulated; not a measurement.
{"formula": "C3H4BrN3O3Pb", "space_group": "Pna2_1", "property": "effective masses", "method": {"name": "r²SCAN+rVV10 without spin–orbit coupling or phonons, as the bare bands' conductivity masses, averaged over each edge's carriers at 300 K", "program": "The DFT code and BoltzTraP2 26.3.1"}, "notes": ["A carrier's mass is the harmonic mean over directions.", "The distance to the next band is the least at one k-point, among the states within 0.1 eV of the edge.", "Spin–orbit coupling on its heavy atoms can change the masses markedly.", "Values are capped at 50 mₑ. A heavier mass is only rough, and the interpolation's noise can make it far too light.", "Coordinates of k are in the reciprocal axes of the conventional cell.", "The remaining notes are on the crystal's structure and ground state.", "The gap in r²SCAN+rVV10 is typically 20 to 30% too narrow, by our tests."], "caution": "Some of these results are doubtful; see the notes after them.", "values": {"electron_mass_mₑ": 8.3, "electron_masses_by_direction_mₑ": {"along c": 3.7, "along a": 12, "along b": "over 50"}, "electron_density_of_states_mass_mₑ": 10, "effective_density_of_conduction_states_at_300_K_per_cm3": 8.5e+20, "conduction_bottom_at": "zone-boundary point k = (0, 0.5, 0.5)", "distance_to_the_next_conduction_band_eV": 0.0, "hole_mass_mₑ": 2.2, "hole_masses_by_direction_mₑ": {"along c": 0.9, "along a": 5.5, "along b": 26}, "hole_density_of_states_mass_mₑ": 4.9, "effective_density_of_valence_states_at_300_K_per_cm3": 2.7e+20, "valence_top_at": "near k = (0, 0, 0.48)", "distance_to_the_next_valence_band_eV": 0.0}, "structure": {"cell": {"a": 8.482, "b": 14.982, "c": 5.764}, "sites": [["Pb", "4a", 0.1961, 0.0788, 0], ["C", "4a", 0.0163, 0.2842, 0.0994], ["C", "4a", 0.0476, 0.7454, 0.3719], ["C", "4a", 0.098, 0.824, 0.0791], ["O", "4a", 0.0414, 0.6458, 0.6836], ["O", "4a", 0.0763, 0.4605, 0.5234], ["O", "4a", 0.1198, 0.2351, 0.1909], ["N", "4a", 0.0047, 0.8213, 0.263], ["N", "4a", 0.1609, 0.7014, 0.2633], ["N", "4a", 0.1924, 0.7527, 0.0785], ["H", "4a", 0.0438, 0.4177, 0.4036], ["H", "4a", -0.0213, 0.489, 0.5698], ["H", "4a", 0.1, 0.8744, 0.945], ["H", "4a", 0.2241, 0.2374, 0.4539], ["Br", "4a", 0.1771, -0.0114, 0.5446]], "relaxed_in": "r²SCAN+rVV10", "starting_structure": "a measured one from the Crystallography Open Database"}, "ground_state": {"method": "r²SCAN+rVV10", "program": "dft", "energy_above_hull_meV_per_atom": 138, "magnetic_order": "none"}, "notes_on_the_results": {"notes": ["The conduction band comes within 0.02 eV of its bottom at a point near k = (0, 0, 0.48) too.", "Electrons, whose edge lies at the zone-boundary point k = (0, 0.5, 0.5): 3.68 mₑ along c, 12.1 along a and 180 along b, with a harmonic mean of 8.33. Their band comes within 0.02 eV of that edge at a point near k = (0, 0, 0.48), where the gap counts as direct. Their density-of-states mass, with all bands and valleys, is 10.4 mₑ. Two bands meet at the edge, to within 5 meV."], "on_the_method": {"known_error": "We have no test on bands as narrow as its electrons', whose masses depend strongly on the functional, and whose real carriers often hop as small polarons, while in our tests the holes' masses of nine semiconductors were 13% off HSE06's."}}, "run_times": {"this_property": ["r²SCAN+rVV10 single point with band energies, 6 runs (60 atoms, 12 k-points): from 11 s (bands at 2 k-points) to 4.1 min (bands at 320 k-points) on 16 vCPUs (AMD EPYC), summing to 13 min.", "BoltzTraP2, band interpolation and Boltzmann transport (60 atoms, 8 bands, 338 irreducible k-points): 4 s on 4 vCPUs (Intel Xeon).", "Together these used 3.4 vCPU-hours."]}}